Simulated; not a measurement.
{"material": "amorphous Nb₀.₈Ti₀.₂O₂.₄ on 4H-SiC", "family": "amorphous insulators on GaN and silicon carbide", "design": {"channel": "4H-SiC", "host": "Nb", "guest": "Ti", "share": 0.2, "nitrogen": 0}, "what": "one cell of amorphous Nb₀.₈Ti₀.₂O₂.₄", "formula": "Nb24Ti6O72", "method": "Quenched from the melt with the learned potential PET-MAD, which also gave the vibrations, and relaxed with its cell in r²SCAN (our DFT code). The gap with vibrations is from one snapshot, so its difference from the gap at rest is noisy. A gap is at Γ. It passes over one filled level for every 20 anions, and up to as many empty ones that are spread over fewer than ten atoms. Our DFT code is version 0.2.0, and VASP is version 6.6.1, in our patched build r10. PET-MAD gives forces in two ways, as the gradient of its energy and by a quicker direct prediction, which needn't agree with it. This cell was quenched with the gradient, and the glasses in the method's own check against measurements with the direct forces. The optical permittivity is from r²SCAN in VASP.", "check_against_measurements": {"summary": "Barriers for holes were compared with 18 photoemission values from three groups, mostly of simple oxides on GaN. A change of insulator within one group's values was 0.63 eV off, against 1.03 eV for predicting no change, but among the metal oxides alone it was hardly better than predicting no change. Barriers for electrons failed the same check (1.6 eV off, no better than no change), and oxynitrides, the interface's own dipole and the other properties are unchecked.", "properties": {"barrier for holes": {"bar": "missed, with an error in a change of 0.63 eV, where 0.5 was allowed and predicting no change gives 1.03", "least_change_taken_as_resolved": "0.65 eV"}}, "failed": {"barrier for electrons": "an error in a change of 1.63 eV, against a bar of 0.50 and 1.60 for predicting no change"}}, "known_limit": "Against 12 measured cases on GaN and SiC, ten of this method's conduction edges were within about 0.8 eV, as often high as low. MgO's was about 3 eV too low, and that of an oxide of Al and Ti 1.5 eV too high. So a change in the barrier for electrons between insulators was no better than predicting none.", "caveats": ["By our own rule, a cell is partly crystallised if its cations' strongest Bragg peak is over half a perfect crystal's. Glassy ones have 0.15 to 0.4 of it, and some lie between.", "The hybrid's gaps of these glasses can miss those of real films by about 2 eV either way. Silica's is 9.9 eV against a measured 8.9 (Afanas'ev and Stesmans, 2000), and MgO's barriers on GaN are 2.3 eV for holes and 0.1 for electrons, against a measured 1.2 and 2.8 (Supardan and colleagues, 2019)."], "quench_ps": 14.1, "partly_crystallised": false, "density_g_cm3": 3.657, "optical_permittivity_zz": 4.005, "gap_ev": {"r2scan": 3.481, "hse06": 4.525, "dielectric_dependent_pbe0": 5.287, "dielectric_dependent_pbe0_with_vibrations": 4.998}, "cations": {"Nb": {"anions_around": 5.333, "median_bond_angstrom": 1.937}, "Ti": {"anions_around": 4.833, "median_bond_angstrom": 1.88}}, "largest_force_left_ev_angstrom": 0.059, "structure_from_learned_potential": {"lattice_angstrom": [[11.865, 0.0, 0.0], [0.0, 11.865, 0.0], [0.0, 0.0, 11.865]], "sites_fractional": [["O", 0.2321, 0.6621, 0.1766], ["O", 0.1274, 0.373, 0.9798], ["O", 0.8506, 0.6208, 0.5001], ["O", 0.1771, 0.5546, 0.5811], ["Nb", 0.4344, 0.6366, 0.8916], ["Ti", 0.3778, 0.7108, 0.1695], ["O", 0.9172, 0.4502, 0.0854], ["Nb", 0.3563, 0.3116, 0.2333], ["O", 0.2411, 0.919, 0.9561], ["O", 0.4902, 0.2146, 0.21], ["Nb", 0.3493, 0.2321, 0.7122], ["O", 0.6872, 0.5209, 0.6365], ["O", 0.1026, 0.4876, 0.2504], ["O", 0.3349, 0.2823, 0.8623], ["O", 0.4522, 0.3703, 0.3482], ["Nb", 0.0054, 0.5527, 0.5316], ["Nb", 0.7475, 0.4738, 0.3052], ["Nb", 0.989, 0.0983, 0.1385], ["O", 0.5759, 0.3001, 0.5675], ["Nb", 0.5163, 0.025, 0.5327], ["O", 0.0003, 0.628, 0.6732], ["O", 0.3287, 0.4337, 0.1427], ["O", 0.3534, 0.708, 0.5588], ["Nb", 0.7448, 0.6669, 0.6049], ["O", 0.7196, 0.4898, 0.9748], ["O", 0.9776, 0.2288, 0.3979], ["O", 0.8949, 0.43, 0.5916], ["O", 0.8441, 0.0913, 0.1998], ["O", 0.6709, 0.3523, 0.2376], ["O", 0.9298, 0.0183, 0.6586], ["O", 0.0491, 0.6367, 0.4037], ["O", 0.5729, 0.2753, 0.9757], ["O", 0.8088, 0.2358, 0.5831], ["Nb", 0.3265, 0.5308, 0.6061], ["O", 0.9711, 0.6656, 0.1395], ["O", 0.3696, 0.7727, 0.8741], ["O", 0.7532, 0.583, 0.1861], ["O", 0.6234, 0.0917, 0.1058], ["O", 0.0973, 0.8171, 0.2677], ["O", 0.0437, 0.2141, 0.6478], ["O", 0.3301, 0.3681, 0.6245], ["Nb", 0.0921, 0.9244, 0.9267], ["Nb", 0.7108, 0.3618, 0.6197], ["Nb", 0.2818, 0.3713, 0.9884], ["O", 0.8814, 0.3359, 0.8909], ["O", 0.5611, 0.8562, 0.9538], ["O", 0.5825, 0.6585, 0.8463], ["Ti", 0.4907, 0.17, 0.0515], ["O", 0.0115, 0.2706, 0.1777], ["Nb", 0.5158, 0.6597, 0.4417], ["Ti", 0.9757, 0.3283, 0.0093], ["O", 0.4463, 0.5296, 0.4942], ["O", 0.7981, 0.8303, 0.5801], ["O", 0.4358, 0.0509, 0.9735], ["O", 0.0638, 0.4065, 0.4721], ["O", 0.4505, 0.6417, 0.0544], ["O", 0.115, 0.0445, 0.5037], ["O", 0.6386, 0.5941, 0.3775], ["Nb", 0.093, 0.0539, 0.6574], ["Nb", 0.7214, 0.345, 0.9334], ["O", 0.4694, 0.1492, 0.686], ["O", 0.7757, 0.7263, 0.9885], ["O", 0.7844, 0.2638, 0.0656], ["Nb", 0.7853, 0.9563, 0.6626], ["O", 0.6975, 0.3925, 0.4435], ["O", 0.3854, 0.8546, 0.1213], ["O", 0.6629, 0.0353, 0.6013], ["O", 0.1003, 0.0624, 0.2473], ["Nb", 0.7129, 0.1837, 0.1881], ["O", 0.6003, 0.7239, 0.5648], ["O", 0.2159, 0.2853, 0.3054], ["O", 0.8928, 0.4358, 0.3235], ["O", 0.5319, 0.9132, 0.4388], ["O", 0.6884, 0.3309, 0.7739], ["O", 0.0007, 0.1695, 0.0007], ["O", 0.2375, 0.1271, 0.6893], ["Ti", 0.4087, 0.9012, 0.9783], ["O", 0.3917, 0.9523, 0.6106], ["O", 0.9383, 0.5791, 0.9118], ["Nb", 0.0858, 0.9514, 0.3653], ["O", 0.7404, 0.906, 0.8034], ["Ti", 0.6756, 0.7819, 0.8894], ["O", 0.479, 0.1523, 0.4442], ["O", 0.6808, 0.1704, 0.3475], ["O", 0.1623, 0.8921, 0.6669], ["O", 0.3361, 0.2365, 0.0773], ["O", 0.2276, 0.8725, 0.4331], ["Nb", 0.0636, 0.3499, 0.3066], ["Nb", 0.2813, 0.8483, 0.5729], ["Ti", 0.9423, 0.6782, 0.8055], ["Nb", 0.5755, 0.2796, 0.4016], ["O", 0.0747, 0.0375, 0.826], ["Nb", 0.9557, 0.2837, 0.5419], ["O", 0.0249, 0.797, 0.8611], ["O", 0.0113, 0.9571, 0.061], ["O", 0.4381, 0.7062, 0.3116], ["O", 0.3354, 0.5026, 0.931], ["O", 0.7912, 0.6951, 0.7576], ["Nb", 0.8486, 0.591, 0.0569], ["O", 0.3814, 0.5746, 0.7422], ["Nb", 0.0876, 0.6629, 0.2445], ["O", 0.9472, 0.9304, 0.3986]]}, "structure_after_r2scan": {"lattice_angstrom": [[11.155, -0.356, 0.52], [-0.356, 12.795, -0.202], [0.52, -0.202, 11.71]], "sites_fractional": [["O", 0.2595, 0.6734, 0.2253], ["O", 0.1745, 0.3555, 0.9795], ["O", 0.8545, 0.5695, 0.4682], ["O", 0.1432, 0.5334, 0.6366], ["Nb", 0.4297, 0.6233, 0.9212], ["Ti", 0.418, 0.7228, 0.1861], ["O", 0.9678, 0.4457, 0.0559], ["Nb", 0.3515, 0.291, 0.2441], ["O", 0.2268, 0.8975, 0.9168], ["O", 0.4752, 0.1788, 0.2133], ["Nb", 0.4195, 0.2182, 0.6879], ["O", 0.6901, 0.5313, 0.6596], ["O", 0.1027, 0.4907, 0.2638], ["O", 0.3622, 0.2665, 0.8409], ["O", 0.4153, 0.3288, 0.3877], ["Nb", 0.0023, 0.5501, 0.5602], ["Nb", 0.7476, 0.4912, 0.3432], ["Nb", 0.9931, 0.0938, 0.1211], ["O", 0.5479, 0.3306, 0.6202], ["Nb", 0.5764, 0.0603, 0.4496], ["O", 0.9284, 0.6397, 0.6676], ["O", 0.3756, 0.401, 0.1536], ["O", 0.3512, 0.7404, 0.5452], ["Nb", 0.7458, 0.6573, 0.5729], ["O", 0.7307, 0.464, 0.0278], ["O", 0.9481, 0.238, 0.4052], ["O", 0.8933, 0.4253, 0.6351], ["O", 0.8321, 0.0866, 0.1771], ["O", 0.6145, 0.407, 0.3084], ["O", 0.9529, 0.9945, 0.6316], ["O", 0.0829, 0.6318, 0.438], ["O", 0.5317, 0.2681, 0.9885], ["O", 0.786, 0.2503, 0.6136], ["Nb", 0.3064, 0.503, 0.6449], ["O", 0.0027, 0.6391, 0.1514], ["O", 0.3292, 0.7283, 0.9535], ["O", 0.7726, 0.5797, 0.2135], ["O", 0.6119, 0.079, 0.0638], ["O", 0.0641, 0.8014, 0.2925], ["O", 0.0448, 0.2065, 0.6294], ["O", 0.312, 0.3668, 0.6566], ["Nb", 0.0793, 0.9282, 0.8864], ["Nb", 0.7121, 0.387, 0.6646], ["Nb", 0.3408, 0.3403, 0.9807], ["O", 0.8632, 0.2883, 0.9495], ["O", 0.5147, 0.884, 0.8813], ["O", 0.5654, 0.6848, 0.8564], ["Ti", 0.4598, 0.1422, 0.0553], ["O", 0.0042, 0.2605, 0.1671], ["Nb", 0.4931, 0.6686, 0.4731], ["Ti", 0.0148, 0.306, 0.0166], ["O", 0.412, 0.5384, 0.5103], ["O", 0.8291, 0.7891, 0.5297], ["O", 0.3818, 0.0267, 0.0069], ["O", 0.0417, 0.4084, 0.4699], ["O", 0.4795, 0.6346, 0.0824], ["O", 0.1343, 0.0435, 0.4719], ["O", 0.649, 0.602, 0.4362], ["Nb", 0.1226, 0.0752, 0.6314], ["Nb", 0.705, 0.33, 0.9821], ["O", 0.5115, 0.1274, 0.7303], ["O", 0.7751, 0.8157, 0.9084], ["O", 0.7065, 0.2664, 0.1361], ["Nb", 0.8214, 0.934, 0.5726], ["O", 0.711, 0.3945, 0.4836], ["O", 0.4163, 0.8482, 0.1243], ["O", 0.7164, 0.028, 0.5096], ["O", 0.0949, 0.0402, 0.2256], ["Nb", 0.6687, 0.1348, 0.1943], ["O", 0.5892, 0.7311, 0.5826], ["O", 0.1889, 0.2867, 0.2984], ["O", 0.877, 0.4104, 0.2947], ["O", 0.5946, 0.0168, 0.2998], ["O", 0.6869, 0.3577, 0.8182], ["O", 0.04, 0.1622, 0.9862], ["O", 0.2751, 0.1381, 0.6473], ["Ti", 0.3826, 0.884, 0.9782], ["O", 0.458, 0.9582, 0.5093], ["O", 0.884, 0.6279, 0.9366], ["Nb", 0.0819, 0.9458, 0.3499], ["O", 0.7178, 0.9131, 0.7047], ["Ti", 0.6528, 0.8213, 0.8207], ["O", 0.4812, 0.1753, 0.5078], ["O", 0.6567, 0.2005, 0.3656], ["O", 0.2024, 0.9245, 0.636], ["O", 0.3133, 0.2175, 0.0878], ["O", 0.2401, 0.8822, 0.3907], ["Nb", 0.0393, 0.3616, 0.3068], ["Nb", 0.3098, 0.8774, 0.5244], ["Ti", 0.8735, 0.7212, 0.8239], ["Nb", 0.5692, 0.3103, 0.4409], ["O", 0.0913, 0.0431, 0.7961], ["Nb", 0.9425, 0.2857, 0.5532], ["O", 0.0078, 0.8109, 0.8133], ["O", 0.996, 0.965, 0.0289], ["O", 0.487, 0.7231, 0.3282], ["O", 0.4128, 0.469, 0.9423], ["O", 0.746, 0.7196, 0.7302], ["Nb", 0.8785, 0.5593, 0.0767], ["O", 0.361, 0.5746, 0.7688], ["Nb", 0.1005, 0.6571, 0.2755], ["O", 0.93, 0.9488, 0.4102]]}, "run_times": ["r²SCAN and HSE06 on the channel's crystal in our DFT code (8 atoms): 8 s on 16 vCPUs (Intel Xeon).", "melt and quench of the insulator on the channel with PET-MAD, 10 runs (265 atoms): 672 to 1,537 s each on 16 vCPUs (AMD EPYC, Intel Xeon).", "r²SCAN relaxation of the stack in our DFT code, 10 runs (361 atoms): 306 to 765 s each on 16 vCPUs (Intel Xeon).", "melt, quench and vibrations of the glass with PET-MAD, on its energy's gradient, 6 runs (102 atoms): 1,622 to 1,742 s each on 4 vCPUs (Intel Xeon).", "r²SCAN relaxation of the glass in our DFT code, 6 runs (102 atoms): 214 to 2,895 s each on 16 vCPUs (AMD EPYC, Intel Xeon).", "levels of the glass in our DFT code, once with HSE06 and twice with dielectric-dependent PBE0, 6 runs (102 atoms): 273 to 605 s each on 16 vCPUs (AMD EPYC, Intel Xeon)."]}